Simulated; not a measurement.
{"property": "formation energy and charge levels of a defect in a 2D semiconductor or insulator", "host": "monolayer WSi₂N₄ (MoSi₂N₄ type (α₁))", "formula": "WSi2N4", "defect": "Ge on a site of Si", "symbol": "Ge_Si", "series": ["Atoms on a site of Si, in monolayer WSi₂N₄, with what is put in changing", "Monolayers with Ge on the site of a cation, with the host changing"], "method": "Plane-wave PAW DFT in our DFT code, on a free-standing monolayer that repeats only in its plane, with no symmetry and no vibrations. r²SCAN+rVV10 made 68 rough relaxations in a cell of 112 sites at one k-point, from different sites, remade bonds, random moves and net spins, and from the lowest neutral shapes among 120 relaxations in a learned potential. The search had no starts from the learned potential PET-MAD. In 3,051 other cases its starts gave a neutral form over 0.1 eV (4% of a typical gap) below the other first starts' in 1.0%, and such a form of another defect in 2.4%. That test covered only neutral states. r²SCAN+rVV10 relaxed the lowest few at each charge in the main cell of 252 sites at Γ, and HSE06, which has no dispersion here, relaxed the lowest few of those, and each charge's shape at the next. r²SCAN+rVV10 also tried HSE06's lowest. rev-vdW-DF2 relaxed only r²SCAN+rVV10's lowest, or failing that HSE06's. Each of these three functionals has its own lattice, which is held. Forces were brought under 0.025 eV/Å. The charges from −2 to +2 were tried. The screened hybrid is a single point on HSE06's structure. It is r²SCAN with a share of exact exchange that follows the sheet's calculated screening, from 11% at short range to 100% at long range. Spin–orbit coupling is only in the values that name it, which are single points with any moment along the normal. Each listed charge's lowest state in the main cell was tested by our DFT code's search for lower electronic states. A charged cell is corrected to a lone defect by our own form of the dielectric-slab correction (after Komsa and others, Phys. Rev. X 4, 031044), with r²SCAN+rVV10's static polarisabilities and the far atoms' potentials.", "lab_check_and_known_error": "This kind missed its lab check for levels, sites and ionisation energies, and passed it for the type of doping. The levels were measured by tunnelling in Mo and W dichalcogenides on substrates, while these sheets are free, and are themselves uncertain by 0.1 to 0.35 eV. With spin–orbit shifts added, HSE06's one-electron levels missed 21 measured depths by 0.30 eV on average (14% of the gap, against a mark of 10%), mostly by being shallower, and ordered 87% of clearly different pairs rightly. Its charge transition levels missed 12 by 0.29 eV (15%), the screened hybrid's by 0.27 (14%), and both ordered only 55% rightly. HSE06 had the measured type of doping in 24 of 26 cases, and the site, shape or spin in 10 of 14, some of them measured on thicker crystals, and two hosts' ionisation energies missed by 3% on average. Before doubtful measurements were set aside those were 25 of 29, 10 of 15 and, for three hosts, 6%. No formation energy was checked against a measurement. In r²SCAN+rVV10, and mostly in Mo and W dichalcogenides, a cell about twice as large moved formation energies and levels by 0.02 eV on average (under 1% of the mean energy or gap), though a shallow carrier's can move by 0.2. In that functional VASP repeated 49 formation energies to 0.02 eV on average (0.7% of their mean size), and 99 levels to under 0.01 eV (0.3% of the gap). In 59 cases from across this kind, a search with three times the starts found an HSE06 state that was over 0.1 eV lower (4% of a typical gap) at 10 of 195 charges, by up to 0.85 eV, though at none in a Mo or W dichalcogenide.", "definitions": "A defect counts as named while its guests stay near their sites and no other atom leaves its own by most of a bond. Other defects of the same atoms, such as swaps, weren't searched in full. Charge transition levels are thermodynamic, between the lowest shapes and spins found at each charge, and include the weakly screened energy of charging a sheet in vacuum. Of the band gaps, only the screened hybrid's and G₀W₀'s have that energy too, so a level just beyond another method's edge (a negative depth) can be inside a free sheet's gap. The screened hybrid's depths can be a few tenths of an eV too large, as its gap is mostly wider than G₀W₀'s and lacks spin–orbit coupling. A substrate or a dielectric would narrow the gap, and make donors and acceptors shallower. A carrier spreads over the cell if its mean weight on the outer half of the atoms is over 60% of that on all. A charge that is only such a carrier isn't counted, and a method that doesn't hold a charge has no value for its levels. A defect that is positive at mid-gap acts as a donor, and one that is negative as an acceptor, while a neutral one may still be a deep trap. There two charges are given where a level lies within 0.1 eV, and a neutral defect's spread carrier counts as given up. The screening length is 2π times the in-plane polarisability. One-electron levels are Kohn–Sham eigenvalues above that method's valence band, aligned by the far atoms with no charge correction. They're among the ten bands on either side of the last filled one, less those that spread over the cell. Without spin or spin–orbit coupling each holds two electrons. HSE06's solid reservoirs have r²SCAN+rVV10's cells, which are scaled to its own minimum unless they hold layers, chains or molecules. In a limit that is rich in one of the host's elements, the monolayer sets the other's, and no further compound is considered. A method in which the monolayer is unstable against its elements has no such limits. Heights count from the bent sheet, and nearest atoms are in Å from the defect's middle, with z along the normal. Moments are Hirshfeld's. A small v is a vacancy.", "notes": ["Ge_Si(-2) fits the model of its charge poorly, so its correction is less sure.", "At the charge +2, r²SCAN+rVV10 didn't hold a further hole at the defect.", "At the charge +1, r²SCAN+rVV10 didn't hold a further hole at the defect."], "host_values": {"lattice_constants_Å": {"HSE06": [2.889], "r²SCAN+rVV10": [2.892], "rev-vdW-DF2": [2.907]}, "bonds_in_HSE06_Å": {"Si–N": [1.73, 1.74], "W–N": [2.08]}, "band_gap_eV": {"HSE06": 2.64, "screened hybrid": 3.26, "r²SCAN+rVV10": 2.24, "rev-vdW-DF2": 2.08, "r²SCAN+rVV10 with spin–orbit coupling": 2.23, "G₀W₀ from r²SCAN, on HSE06's structure": 3.07}, "valence_band_from_the_vacuum_eV": {"HSE06": -5.48, "screened hybrid": -5.79, "r²SCAN+rVV10": -5.22, "rev-vdW-DF2": -5.35, "r²SCAN+rVV10 with spin–orbit coupling": -5.22}, "static_screening_length_in_r²SCAN+rVV10_Å": 46.8, "formation_energy_eV_per_formula_unit": {"HSE06": -7.08, "r²SCAN+rVV10": -7.95, "rev-vdW-DF2": -7.24}}, "formation_energy_when_neutral_eV": {"from diamond-structure Ge and diamond-structure Si": {"HSE06": 2.57, "r²SCAN+rVV10": 2.61, "rev-vdW-DF2": 2.56}}, "charge_with_the_Fermi_level_at_mid_gap": {"HSE06": "0", "screened hybrid": "0", "r²SCAN+rVV10": "0", "rev-vdW-DF2": "0"}, "charges_stable_within_the_gap": {"HSE06": [0, -2], "screened hybrid": [0, -2]}, "charge_transition_levels": [{"transition": "(0/-1)", "caution": "Some of these results are doubtful; see the notes after them.", "from_the_vacuum_eV": {"HSE06": -2.52, "screened hybrid": -2.59, "r²SCAN+rVV10": -2.8, "rev-vdW-DF2": -3.4, "r²SCAN+rVV10 with spin–orbit coupling": -2.8}, "above_the_valence_band_eV": {"HSE06": 2.96, "screened hybrid": 3.2, "r²SCAN+rVV10": 2.42, "rev-vdW-DF2": 1.94, "r²SCAN+rVV10 with spin–orbit coupling": 2.42}, "below_the_conduction_band_eV": {"HSE06": -0.32, "screened hybrid": 0.06, "r²SCAN+rVV10": -0.18, "rev-vdW-DF2": 0.14, "r²SCAN+rVV10 with spin–orbit coupling": -0.19}, "notes_on_the_results": {"caution": ["At the charge -1 the carrier is lower when spread over the cell in HSE06, where a higher state that holds it is counted. In HSE06 the charge -1 is never the lowest (negative U)."]}}, {"transition": "(-1/-2)", "caution": "Some of these results are doubtful; see the notes after them.", "from_the_vacuum_eV": {"HSE06": -3.82, "screened hybrid": -3.79, "r²SCAN+rVV10": -3.71, "rev-vdW-DF2": -3.85, "r²SCAN+rVV10 with spin–orbit coupling": -3.72}, "above_the_valence_band_eV": {"HSE06": 1.66, "screened hybrid": 2.01, "r²SCAN+rVV10": 1.51, "rev-vdW-DF2": 1.49, "r²SCAN+rVV10 with spin–orbit coupling": 1.5}, "below_the_conduction_band_eV": {"HSE06": 0.98, "screened hybrid": 1.25, "r²SCAN+rVV10": 0.73, "rev-vdW-DF2": 0.58, "r²SCAN+rVV10 with spin–orbit coupling": 0.73}, "notes_on_the_results": {"caution": ["At the charge -1 the carrier is lower when spread over the cell in HSE06, where a higher state that holds it is counted. In HSE06 the charge -1 is never the lowest (negative U)."]}}, {"transition": "(0/-2)", "from_the_vacuum_eV": {"HSE06": -3.17, "screened hybrid": -3.19, "r²SCAN+rVV10": -3.25, "rev-vdW-DF2": -3.63, "r²SCAN+rVV10 with spin–orbit coupling": -3.26}, "above_the_valence_band_eV": {"HSE06": 2.31, "screened hybrid": 2.6, "r²SCAN+rVV10": 1.96, "rev-vdW-DF2": 1.72, "r²SCAN+rVV10 with spin–orbit coupling": 1.96}, "below_the_conduction_band_eV": {"HSE06": 0.33, "screened hybrid": 0.66, "r²SCAN+rVV10": 0.28, "rev-vdW-DF2": 0.36, "r²SCAN+rVV10 with spin–orbit coupling": 0.27}}], "agreement_of_the_methods": "HSE06, r²SCAN+rVV10 and rev-vdW-DF2 agree on the sign of the formation energy from the elements, and span 0.05 eV, or 2% of the largest. HSE06, screened hybrid, r²SCAN+rVV10 and rev-vdW-DF2 agree on its charge at mid-gap. From the vacuum, the 4 functionals' (0/-1) levels span 0.88 eV, or 33% of HSE06's gap. From the vacuum, the 4 functionals' (-1/-2) levels span 0.14 eV, or 5% of HSE06's gap. From the vacuum, the 4 functionals' (0/-2) levels span 0.46 eV, or 17% of HSE06's gap.", "states": [{"charge": 0, "method": "HSE06", "net_spin_μB": 0, "structure": "One Ge lies 0.06 Å outwards from a site of Si, with 4 N at 1.83 Å.", "Bader_charges_e": ["Ge +2.20"], "one_electron_levels_in_the_gap_eV": {"HSE06": [], "r²SCAN+rVV10 with spin–orbit coupling": []}, "nearest_atoms": ["Ge 0.00 0.00 3.05", "N 0.00 0.00 1.22", "N 0.00 1.76 3.54", "N 1.53 -0.88 3.54", "N -1.53 -0.88 3.54", "Si -1.45 2.53 2.99", "Si 1.46 -2.52 2.99", "Si 2.92 0.00 2.99", "Si 1.45 2.53 2.99", "Si -1.46 -2.52 2.99", "Si -2.92 0.00 2.99"], "next_states_found": [{"higher_by_eV": {"HSE06": 2.34}, "net_spin_μB": 0, "structure": "One Ge lies 1.62 Å outwards from a site of Si, with 3 N at 2.02 Å. From it, that site's other neighbours are 1 N at 3.50 Å."}]}, {"charge": -1, "method": "HSE06", "net_spin_μB": 1, "structure": "One Ge lies 1.61 Å outwards from a site of Si, with 3 N at 2.02 Å. From it, that site's other neighbours are 1 N at 3.47 Å.", "largest_moments_μB": ["N 0.28", "W 0.06", "W 0.06", "W 0.06"], "Bader_charges_e": ["Ge +1.23"], "one_electron_levels_in_the_gap_eV": {"HSE06": ["0.81: down, empty, 52% on N, 42% on W, 5% on Si"], "r²SCAN+rVV10 with spin–orbit coupling": ["0.21: filled", "0.46: empty"]}, "charge_correction_eV": 1.17, "nearest_atoms": ["Ge 0.00 0.00 4.60", "N 0.00 0.00 1.13", "N 0.00 1.75 3.59", "N 1.52 -0.88 3.59", "N -1.52 -0.87 3.59", "Si -1.41 2.47 3.00", "Si 1.44 -2.46 3.00", "Si 1.41 2.47 3.00", "Si -1.44 -2.46 3.00", "Si 2.85 -0.02 3.00", "Si -2.85 -0.02 3.00"]}, {"charge": -2, "method": "HSE06", "net_spin_μB": 0, "structure": "One Ge lies 1.60 Å outwards from a site of Si, with 3 N at 2.01 Å. From it, that site's other neighbours are 1 N at 3.42 Å.", "Bader_charges_e": ["Ge +1.20"], "one_electron_levels_in_the_gap_eV": {"HSE06": ["0.47: filled, 48% on N, 46% on W, 5% on Si"], "r²SCAN+rVV10 with spin–orbit coupling": ["0.49 (×2): filled"]}, "charge_correction_eV": 4.62, "nearest_atoms": ["Ge 0.00 0.00 4.59", "N 0.00 0.00 1.17", "N 0.00 1.76 3.61", "N 1.53 -0.88 3.62", "N -1.53 -0.88 3.62", "Si -1.41 2.47 3.00", "Si 1.44 -2.45 3.00", "Si 2.84 -0.02 3.00", "Si 1.41 2.47 3.00", "Si -2.84 -0.02 3.00", "Si -1.44 -2.45 3.00"]}], "lowest_neutral_shapes_of_the_search": [{"method": "r²SCAN+rVV10, roughly, in the small cell", "above_the_lowest_eV": 0.0, "net_spin_μB": 0, "structure": "One Ge lies 0.07 Å outwards from a site of Si, with 4 N at 1.83 Å."}, {"method": "r²SCAN+rVV10, roughly, in the small cell", "above_the_lowest_eV": 2.13, "net_spin_μB": 0, "structure": "One Ge lies 1.61 Å outwards from a site of Si, with 3 N at 2.01 Å. From it, that site's other neighbours are 1 N at 3.48 Å."}], "run_times": ["r²SCAN+rVV10 single point in our DFT code (112 atoms): 21 s on 4 vCPUs (AMD EPYC).", "r²SCAN+rVV10 rough relaxations of the search, up to eight in turn, in our DFT code, 15 runs (112 atoms): 68 to 1,601 s each on 4 vCPUs (AMD EPYC 9755).", "relaxations with a learned potential, and not DFT (112 atoms): 7 s on one shared H100.", "r²SCAN+rVV10 single point in our DFT code, 5 runs (252 atoms): 49 to 253 s each on 16 vCPUs (AMD EPYC, AMD EPYC 9755).", "r²SCAN+rVV10 relaxation in our DFT code, 9 runs (252 atoms): 128 to 330 s each on 16 vCPUs (AMD EPYC 9755, Intel Xeon 6975P-C).", "HSE06 single point in our DFT code (252 atoms): 15 s on one H200.", "HSE06 relaxation in our DFT code, 5 runs (252 atoms): 14 to 25 s each on one H100.", "HSE06 search for a lower electronic state in our DFT code, 3 runs (252 atoms): 55 to 76 s each on one H100.", "r²SCAN+rVV10 search for a lower electronic state in our DFT code, 3 runs (252 atoms): 463 to 553 s each on 16 vCPUs (AMD EPYC 9755).", "screened hybrid single point in our DFT code (252 atoms): 31 s on one H200.", "screened hybrid single point with a search for a lower electronic state in our DFT code, 3 runs (252 atoms): 65 to 144 s each on one H100.", "rev-vdW-DF2 single point in our DFT code (252 atoms): 57 s on 16 vCPUs (AMD EPYC).", "rev-vdW-DF2 relaxation with a search for a lower electronic state in our DFT code, 3 runs (252 atoms): 174 to 452 s each on 16 vCPUs (AMD EPYC 9755).", "r²SCAN+rVV10 spin–orbit single point in our DFT code (252 atoms): 18 s on one H200.", "r²SCAN+rVV10 spin–orbit single point with a search for a lower electronic state in our DFT code, 3 runs (252 atoms): 26 to 50 s each on one H100."]}